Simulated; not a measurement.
{"step": "AlH3(N(CH3)3)* → AlH3* + N(CH3)3*", "covered_by": "Br*, 9 in the cell, or 7.7 a nm²", "face": "Al₃Sc(111)", "about": "Part of a network of reactions for the thermal atomic layer deposition of Al3Sc on itself. The slab was cut from the crystal at rev-vdW-DF2's lattice (a = 4.094 Å), and is 7.3 Å thick, with its lowest 50% of atoms held and Al and Sc outermost. In rev-vdW-DF2 it had the lowest surface energy of 9 endings of 5 low-index faces that aren't polar, each in its smallest cell, at chemical potentials midway between those of the film's equilibria with its two neighbouring solids. In rev-vdW-DF2's tests of this slab with Cl, CO and an adatom, a finer k-mesh than the energies' moved an energy of adsorption by up to 0.03 eV (2.3%), a wider cell (where the site was the same) by 0.04 eV (2.8%), and more held layers by 0.11 eV (7.6%), where the percentages are of those energies' mean size.", "method": "Plane-wave PAW DFT in our DFT code. rev-vdW-DF2 made the structures and vibrations, from starts that learned potentials proposed, and r²SCAN+rVV10, optB88-vdW and RPBE are single points on those structures. optB88-vdW is close kin to rev-vdW-DF2, so their agreement shows little. RPBE has no dispersion, so it binds large fragments too weakly, to the slab and to each other. A star marks what is adsorbed. Energies are electronic, with no zero-point energy unless they say so. PET-MAD ran with D3 dispersion. The slab is Al48Sc16, with its lowest 32 atoms held, in a cell of 1.16 nm² by 30 Å, with a dipole correction. Its k-mesh is 2×2 shifted for structures and 3×3 shifted for energies, which are extrapolated from a Gaussian smearing of 0.2 eV. Each energy had a search for lower electronic states. rev-vdW-DF2's also tested for a magnet, and the other methods have spin only where it found one. In a bond or a structure the slab's atoms are marked (s) and the layer's (l), and z is from the slab's highest atom under the layer alone. Atoms count as bonded within 1.22 times the sum of their covalent radii plus 0.1 Å, and hollows of different stacking aren't told apart. Wavenumbers are with the slab held still, so by the reduced mass the stretch of a bond to one of its atoms is too low, by up to about half where that atom is much the lighter. The layer is held still too, so the stretch of a heavy atom's bond to one of its light atoms can be several times too low. The layer's copies are spectators, and whatever the equation names is added to them. Every structure has that same count, which stay whole on the slab but are arranged anew, and its energy is taken against the layer alone, as its own search arranged it, which needn't be the lowest way. What is added can squeeze the spectators into the rest of a small cell, which can cost more than on a wide face at this coverage. Only a metal atom that is added, bare or in a complex, may bond to spectators, and not if one of its ligands is their like. Any other bond to one counts as another species, and so as another step. Whether such a layer would form, or last at a process's temperature, isn't tested here. Each reactant and product is at its lowest found, in a cell of its own with the whole layer. But AlH3(N(CH3)3)* was sought by landing the free molecule, so a lower form may lie behind a barrier. A path may pass through such a form, and the values still count from the given one.", "the_layer_alone_in_rev-vdW-DF2": {"copies_by_their_bonds": {"Br to 1 Al and 1 Sc": 6, "Br to 2 Al and 1 Sc": 3}}, "search": "The learned potential PET-MAD began 36 scans and 80 guesses with the bonds half made, tried tops in 64 further arrangements of the spectators, and refined the lowest.", "known_errors": ["Against 15 barriers of small molecules on Ru, Rh, Ir and NiAl, derived from measurements (three are those of functionals that match molecular beams, one of them RPBE), the mean absolute error was 0.41 eV (46% of the mean size) in rev-vdW-DF2, 0.50 (55%) in r²SCAN+rVV10, 0.35 (39%) in optB88-vdW and 0.16 (18%) in RPBE. On average rev-vdW-DF2 put the 7 from the gas 0.56 eV (77%) too low, the 5 splittings on the surface 0.29 eV (31%) too low and the 3 recombinations 0.28 eV (22%) too high. In rev-vdW-DF2, 29 differences between them of over 0.2 eV (0.87 on average) were 58% off, and 86% had the right sign. So rev-vdW-DF2 missed our pass mark (0.2 eV and 25%, with differences under 50% off and 85% right in sign). RPBE met it. Trends between faces are barely tested. No measured case had a halogen, a precursor or a large ligand, or was on Mo or a silicide.", "In all 26 whole reactions that were checked against tabulated enthalpies (of metal halides, carbonyls and RuO₄), all four methods put the way from the gaseous precursor to the film too far uphill, by a mean 1.6 to 1.9 eV a molecule (47% to 57% of the mean size). Their spread doesn't show this error, and how it's shared among the steps is unknown.", "That check is of clean faces. Among spectators only two values were checked, water's binding among O on Ru and CO's barrier to burning among O on Rh (with 0.44 of a layer, against the measured 0.5), and the mean absolute error was 0.18 eV (20% of the mean size) in rev-vdW-DF2, 0.33 (37%) in r²SCAN+rVV10, 0.18 (21%) in optB88-vdW and 0.27 (30%) in RPBE. These are too few for a pass.", "A lower arrangement may exist. A fragment that is no step's reactant has seldom had such a start.", "Of 161 random states and tops on covered faces, a search twice as long from another seed found one lower by over 0.1 eV for 29 (18%), by 1.12 eV at most, and only a higher one for 25. It found one for 1 of the 2 that had none.", "In 14 random cases with no spin in the narrower cells, VASP's r²SCAN+rVV10 gave the saddles' heights over their two ends within 0.008 eV of this program's on average (1.0% of their mean size), and 0.04 eV at worst."], "outcome": "Its barrier is unknown, which doesn't show that the step is slow. The search with the potential found no path from these reactants to these products. That may mean that the layer leaves it no room or reacts with it, or only that the search failed.", "notes": ["AlH3(N(CH3)3)* is bound differently on the clean face (Al to 2 Al and 1 Sc; H to 1 Sc; H to 1 Al), so the two faces' values are of unlike states."], "doubts": ["Some of these results are doubtful; see the notes after them."], "notes_on_the_results": {"doubts": ["In rev-vdW-DF2 1 of 5 starts of AlH3(N(CH3)3)* didn't stay as they were. The lowest of those became AlH2(N(CH3)3)* + H*, 0.67 eV below the given state, which may be short-lived.", "On PET-MAD 15 of 56 starts of AlH3(N(CH3)3)* broke up, so it may split where it reaches the slab, as most of those starts put it in a ready hole in the layer. Its state is only the lowest that stayed whole.", "In rev-vdW-DF2 2 of 5 starts of AlH3(N(CH3)3)* on the clean face didn't stay as they were. The lowest of those became AlH2(N(CH3)3)* + H*, 0.21 eV below the given state, which may be short-lived.", "On PET-MAD 14 of 112 starts of AlH3(N(CH3)3)* on the clean face broke up, so it may split as it lands. Its state is only the lowest that stayed whole."]}, "run_times": ["a search for a fragment's layers with the learned potential PET-MAD (80 atoms): 1,519 s on 16 vCPUs (AMD EPYC).", "anneals by molecular dynamics, and relaxations with a learned potential, and not DFT (73 atoms): 122 s on one shared H100.", "relaxations with a learned potential, and not DFT (73 atoms): 1 s on one shared H100.", "rev-vdW-DF2 relaxation of a slab in our DFT code, 4 runs (73 atoms): 44 to 77 s each on 16 vCPUs (AMD EPYC).", "rev-vdW-DF2 single point on a slab in our DFT code, with a search for lower electronic states (73 atoms): 172 s on 16 vCPUs (AMD EPYC).", "a search for a fragment's poses with the learned potential PET-MAD (81 atoms): 1,122 s on 16 vCPUs (AMD EPYC).", "a search for a step's saddles with the learned potential PET-MAD, 2 runs (81 to 90 atoms): 1,309 to 2,709 s each on 16 vCPUs (AMD EPYC, Intel Xeon).", "a search for a fragment's poses among spectators with the learned potential PET-MAD (90 atoms): 873 s on 16 vCPUs (AMD EPYC)."]}